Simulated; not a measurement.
{"material": "amorphous Zr₁O₁.₄₅N₀.₃₆ on monolayer MoTe₂", "family": "amorphous insulators on monolayer channels", "design": {"channel": "MoTe2", "host": "Zr", "guest": null, "share": 0.5, "nitrogen": 0.2}, "what": "one periodic stack of amorphous Zr₁O₁.₄₅N₀.₃₆ and monolayer MoTe₂, with two interfaces", "formula": "Mo12Zr49H8N18O75Te24", "method": "A stack is periodic, with one perfect trigonal prismatic sheet of 12 formula units between the two faces of a film of the insulator. The film was melted and quenched alone by the learned potential PET-MAD, with every mass set to 25 u, and four hydrogens on each face, which extra anions balance (two H₂O in an oxide). Restraints kept it within 21 Å, the anions apart, and each hydrogen on an anion near its face. That potential, with D3's dispersion, laid the sheet on the film and set the stack's height. Then r²SCAN+rVV10 relaxed its atoms for up to about eight steps at Γ, and r²SCAN at one other k-point lined up the sheet and the film's middle by the potentials at their atoms. The insulator's edges are medians over 6 cells of the glass alone, which PET-MAD quenched and r²SCAN relaxed. They are from PBE0 with 1/ε∞ of exact exchange, in one snapshot of PET-MAD's zero-point and 300 K vibrations. The sheet is cut from the 2H crystal, as r²SCAN+rVV10 relaxes that. Its edges are the free sheet's in HSE06, each moved as spin–orbit coupling moves r²SCAN's. The code is our DFT code, but for the crystal, the spin–orbit shifts and the glass's ε∞, which are VASP's.", "check_against_measurements": {"summary": "This method failed its check, against 20 barriers for holes by photoemission on MoS₂ and WS₂ of one or more layers. A change of insulator was 1.31 eV off (root mean square), where 0.5 was allowed and predicting no change gives 1.28. The values were 1.0 eV off, and the worst, one each of TiO₂ and ZnO, 2.5 eV. Three changes of channel on silica were 0.95 eV off, against 0.57. Six conduction edges by internal photoemission were from 0.4 eV too low to 1.4 eV too high. These figures are from before hydrogen was tethered to the anions in the melt. The channel's gap, which the barrier for electrons subtracts, is unchecked, as are the density, the permittivity and the bonds.", "properties": {}}, "caveats": ["The barriers rest on the dipoles of the film's faces, which the potential and the assumed amount of hydrogen set, and the standard errors leave that out. The potential feels no long-range field, and nothing keeps a film unpolarised. So a stack's barriers are for the film's middle, between faces whose own can differ by 2 eV. An insulator that is grown on a sheet may meet it quite differently, and its screening of the sheet's gap isn't included.", "A stack has a gap if r²SCAN gives it over 0.3 eV at its one k-point. The others are averaged in, and the mean is unsound if they are the majority.", "By our own rule, a cell is partly crystallised if its cations' strongest Bragg peak is over half a perfect crystal's. Glassy ones have 0.15 to 0.4 of it, and some lie between.", "The hybrid's gaps of these glasses can miss those of real films by about 2 eV either way. Silica's is 9.9 eV against a measured 8.9 (Afanas'ev and Stesmans, 2000).", "The quick quench leaves defects in some films, such as molecules of water, or silicon with under four anions."], "this_stack": {"electron_barrier_ev": 1.247, "hole_barrier_ev": 1.519, "r2scan_gap_at_one_k_point_ev": 1.5}, "mean_of_all_stacks": {"electron_barrier_ev": 1.17, "hole_barrier_ev": 1.595, "percent_with_a_gap": 100.0}, "partly_crystallised": false, "strongest_bragg_peak_of_the_cations": 0.391, "closest_pair_across_without_hydrogen": {"atoms": "Te–Zr", "angstrom": 3.07}, "hydrogens_on_no_anion": 0, "oxygens_with_two_or_more_hydrogens": 0, "quench_ps": 14.7, "structure_from_learned_potential": {"lattice_angstrom": [[12.271, 0.0, 0.0], [-6.135, 10.627, 0.0], [0.0, 0.0, 24.837]], "sites_fractional": [["Mo", 0.1684, 0.6398, 0.061], ["Te", 0.8362, 0.3076, 0.9881], ["Te", 0.8338, 0.3046, 0.1335], ["Mo", 0.33, 0.9687, 0.0589], ["Te", 0.0009, 0.6384, 0.9888], ["Te", 0.0023, 0.6409, 0.1336], ["Mo", 0.1673, 0.1385, 0.0608], ["Te", 0.8341, 0.8053, 0.9879], ["Te", 0.835, 0.8079, 0.1324], ["Mo", 0.3356, 0.4732, 0.0619], ["Te", 0.003, 0.1413, 0.9874], ["Te", 0.0009, 0.139, 0.1328], ["Mo", 0.5012, 0.806, 0.0598], ["Te", 0.1689, 0.473, 0.9891], ["Te", 0.1677, 0.4729, 0.1334], ["Mo", 0.5031, 0.309, 0.0613], ["Te", 0.1655, 0.9721, 0.9872], ["Te", 0.1669, 0.972, 0.1323], ["Mo", 0.6674, 0.64, 0.0609], ["Te", 0.3366, 0.3053, 0.9905], ["Te", 0.3343, 0.3053, 0.1338], ["Mo", 0.8361, 0.9738, 0.0595], ["Te", 0.5005, 0.6377, 0.9882], ["Te", 0.5017, 0.6417, 0.1335], ["Mo", 0.6712, 0.1394, 0.0593], ["Te", 0.3333, 0.8039, 0.9873], ["Te", 0.3355, 0.8066, 0.1325], ["Mo", 0.8345, 0.4726, 0.0614], ["Te", 0.5013, 0.1401, 0.9881], ["Te", 0.4996, 0.1358, 0.128], ["Mo", 0.0011, 0.8064, 0.0603], ["Te", 0.6685, 0.4733, 0.9889], ["Te", 0.6682, 0.4748, 0.1338], ["Mo", 0.0012, 0.306, 0.0609], ["Te", 0.6686, 0.9724, 0.9872], ["Te", 0.6696, 0.9722, 0.1314], ["O", 0.1353, 0.0517, 0.7621], ["Zr", 0.4232, 0.9006, 0.5657], ["O", 0.5042, 0.7797, 0.2905], ["N", 0.2505, 0.8709, 0.5254], ["O", 0.8454, 0.8128, 0.4426], ["N", 0.7082, 0.9057, 0.487], ["N", 0.4633, 0.2273, 0.7696], ["O", 0.4912, 0.6025, 0.8526], ["N", 0.8625, 0.4323, 0.4607], ["O", 0.9838, 0.6596, 0.6887], ["O", 0.0752, 0.1693, 0.4512], ["O", 0.8137, 0.5405, 0.2666], ["O", 0.719, 0.7517, 0.5869], ["O", 0.3405, 0.4614, 0.5124], ["Zr", 0.6387, 0.5595, 0.5703], ["Zr", 0.2086, 0.0228, 0.5433], ["N", 0.025, 0.3804, 0.7359], ["N", 0.9095, 0.0068, 0.5593], ["Zr", 0.2361, 0.8727, 0.3124], ["O", 0.9315, 0.8154, 0.7739], ["Zr", 0.8391, 0.8898, 0.7371], ["O", 0.9983, 0.1817, 0.8177], ["Zr", 0.1716, 0.2058, 0.8183], ["Zr", 0.178, 0.153, 0.6857], ["Zr", 0.481, 0.4403, 0.4672], ["O", 0.4551, 0.998, 0.7257], ["Zr", 0.845, 0.2957, 0.4017], ["O", 0.2184, 0.9662, 0.3918], ["O", 0.4589, 0.2892, 0.3427], ["O", 0.0288, 0.5975, 0.5328], ["N", 0.3132, 0.3353, 0.4216], ["N", 0.1943, 0.6133, 0.6781], ["N", 0.3662, 0.2871, 0.6563], ["O", 0.0206, 0.3554, 0.4346], ["Zr", 0.9066, 0.871, 0.6092], ["Zr", 0.7435, 0.4912, 0.4257], ["Zr", 0.6154, 0.9575, 0.7122], ["Zr", 0.4031, 0.6547, 0.5023], ["Zr", 0.2949, 0.8748, 0.4437], ["O", 0.2219, 0.5581, 0.4629], ["O", 0.4488, 0.6251, 0.4236], ["O", 0.5522, 0.3112, 0.4483], ["N", 0.3055, 0.8525, 0.6357], ["Zr", 0.9994, 0.4847, 0.6794], ["O", 0.6571, 0.4526, 0.7485], ["O", 0.4123, 0.0854, 0.571], ["Zr", 0.1736, 0.362, 0.4687], ["Zr", 0.4789, 0.0811, 0.2482], ["Zr", 0.6553, 0.7416, 0.4354], ["N", 0.7252, 0.5291, 0.5052], ["O", 0.4402, 0.5468, 0.7225], ["Zr", 0.9657, 0.1198, 0.3542], ["Zr", 0.7014, 0.9426, 0.5705], ["N", 0.6058, 0.8501, 0.3856], ["Zr", 0.4203, 0.7157, 0.3598], ["O", 0.8086, 0.7445, 0.6778], ["O", 0.0352, 0.1887, 0.6675], ["O", 0.4725, 0.7653, 0.679], ["O", 0.586, 0.0325, 0.524], ["O", 0.0466, 0.8118, 0.3252], ["O", 0.6117, 0.5493, 0.4071], ["Zr", 0.9756, 0.6168, 0.3184], ["O", 0.9288, 0.2661, 0.3281], ["O", 0.7886, 0.0204, 0.757], ["O", 0.1925, 0.1426, 0.5927], ["Zr", 0.4839, 0.6805, 0.7847], ["O", 0.6065, 0.5263, 0.6592], ["Zr", 0.4186, 0.0652, 0.6573], ["Zr", 0.6266, 0.9947, 0.443], ["Zr", 0.4571, 0.3851, 0.7203], ["O", 0.5777, 0.235, 0.6689], ["Zr", 0.7796, 0.5622, 0.6888], ["O", 0.1449, 0.6905, 0.2872], ["O", 0.316, 0.1425, 0.4846], ["O", 0.2992, 0.9442, 0.2402], ["O", 0.7307, 0.1617, 0.7089], ["Zr", 0.3157, 0.787, 0.7286], ["O", 0.7955, 0.1288, 0.5909], ["O", 0.648, 0.087, 0.3611], ["O", 0.5042, 0.486, 0.288], ["O", 0.683, 0.2891, 0.5596], ["O", 0.2945, 0.6195, 0.7719], ["Zr", 0.9091, 0.9945, 0.4755], ["O", 0.2366, 0.4339, 0.6421], ["O", 0.7962, 0.5513, 0.6066], ["O", 0.4928, 0.8508, 0.7764], ["O", 0.1051, 0.7358, 0.4316], ["O", 0.3224, 0.8077, 0.3679], ["Zr", 0.2957, 0.0444, 0.7823], ["O", 0.0119, 0.9936, 0.3834], ["O", 0.9975, 0.5062, 0.3687], ["Zr", 0.6531, 0.954, 0.3108], ["O", 0.569, 0.6293, 0.5034], ["N", 0.2531, 0.3046, 0.7476], ["O", 0.0793, 0.9642, 0.4783], ["Zr", 0.6233, 0.4039, 0.2979], ["O", 0.4272, 0.8248, 0.4686], ["O", 0.5736, 0.2731, 0.2462], ["O", 0.8367, 0.0083, 0.3038], ["N", 0.6558, 0.765, 0.7462], ["O", 0.6852, 0.1942, 0.4481], ["O", 0.2779, 0.6748, 0.5585], ["Zr", 0.0549, 0.5514, 0.4498], ["N", 0.7116, 0.3563, 0.3579], ["Zr", 0.3203, 0.358, 0.5911], ["Zr", 0.5398, 0.1839, 0.5087], ["O", 0.8045, 0.4047, 0.6939], ["Zr", 0.2169, 0.4548, 0.7271], ["Zr", 0.3366, 0.6346, 0.6275], ["O", 0.0548, 0.8506, 0.5863], ["O", 0.4572, 0.0485, 0.4412], ["Zr", 0.2007, 0.1217, 0.4215], ["Zr", 0.0065, 0.827, 0.4057], ["O", 0.2665, 0.1172, 0.8475], ["O", 0.2516, 0.026, 0.6904], ["Zr", 0.5464, 0.1851, 0.3808], ["O", 0.4253, 0.0549, 0.325], ["N", 0.9299, 0.3674, 0.6123], ["Zr", 0.1459, 0.7443, 0.5849], ["Zr", 0.839, 0.4685, 0.5416], ["O", 0.7242, 0.9074, 0.656], ["Zr", 0.0645, 0.8404, 0.7231], ["N", 0.2072, 0.847, 0.7675], ["O", 0.4836, 0.3825, 0.5475], ["Zr", 0.3385, 0.3632, 0.3418], ["O", 0.5672, 0.0158, 0.6312], ["Zr", 0.6568, 0.2822, 0.7481], ["O", 0.9997, 0.957, 0.678], ["Zr", 0.9868, 0.2287, 0.5997], ["O", 0.46, 0.5687, 0.6045], ["O", 0.1281, 0.3058, 0.5461], ["N", 0.258, 0.3684, 0.8679], ["Zr", 0.6078, 0.7, 0.6681], ["O", 0.7669, 0.267, 0.8037], ["Zr", 0.7339, 0.234, 0.6314], ["O", 0.846, 0.0984, 0.4176], ["O", 0.3003, 0.5153, 0.3312], ["Zr", 0.8844, 0.216, 0.7714], ["O", 0.8751, 0.6432, 0.3828], ["O", 0.1685, 0.2137, 0.3363], ["O", 0.5114, 0.7942, 0.5684], ["O", 0.6046, 0.0323, 0.2496], ["H", 0.2193, 0.4988, 0.318], ["H", 0.5133, 0.5605, 0.2709], ["H", 0.881, 0.2484, 0.2953], ["H", 0.822, 0.5612, 0.2286], ["H", 0.4158, 0.5214, 0.8609], ["H", 0.3025, 0.3678, 0.9022], ["H", 0.2104, 0.4145, 0.8759], ["H", 0.4659, 0.2614, 0.8079]]}, "structure_after_r2scan": {"lattice_angstrom": [[12.271, 0.0, 0.0], [-6.135, 10.627, 0.0], [0.0, 0.0, 24.837]], "sites_fractional": [["Mo", 0.1727, 0.6125, 0.0622], ["Te", 0.8259, 0.2782, 0.9857], ["Te", 0.8241, 0.2774, 0.1367], ["Mo", 0.3075, 0.9272, 0.0602], ["Te", 0.9924, 0.6112, 0.9942], ["Te", 0.9907, 0.6128, 0.1277], ["Mo", 0.1728, 0.1109, 0.0607], ["Te", 0.8243, 0.778, 0.9843], ["Te", 0.8251, 0.7792, 0.135], ["Mo", 0.3117, 0.4312, 0.0623], ["Te", 0.9934, 0.1129, 0.9935], ["Te", 0.9919, 0.1102, 0.1276], ["Mo", 0.4913, 0.793, 0.0607], ["Te", 0.1582, 0.4456, 0.9878], ["Te", 0.1578, 0.4447, 0.1371], ["Mo", 0.4927, 0.2931, 0.0617], ["Te", 0.1577, 0.9447, 0.9844], ["Te", 0.1554, 0.9426, 0.1354], ["Mo", 0.6723, 0.6124, 0.0601], ["Te", 0.3271, 0.2782, 0.9873], ["Te", 0.3247, 0.2766, 0.137], ["Mo", 0.812, 0.9318, 0.0596], ["Te", 0.4901, 0.6109, 0.9946], ["Te", 0.493, 0.6135, 0.128], ["Mo", 0.6736, 0.1107, 0.0607], ["Te", 0.3235, 0.776, 0.9852], ["Te", 0.3258, 0.7791, 0.137], ["Mo", 0.8114, 0.4308, 0.061], ["Te", 0.4912, 0.1107, 0.9937], ["Te", 0.4893, 0.1081, 0.1237], ["Mo", 0.9908, 0.7923, 0.0597], ["Te", 0.6583, 0.4443, 0.9856], ["Te", 0.6597, 0.4481, 0.1354], ["Mo", 0.9912, 0.2912, 0.0617], ["Te", 0.6579, 0.9448, 0.9848], ["Te", 0.6604, 0.9437, 0.1354], ["O", 0.1457, 0.0607, 0.7612], ["Zr", 0.424, 0.9075, 0.5641], ["O", 0.5025, 0.7852, 0.2906], ["N", 0.2494, 0.8759, 0.5252], ["O", 0.8452, 0.8182, 0.4427], ["N", 0.7088, 0.9118, 0.4867], ["N", 0.4693, 0.235, 0.7692], ["O", 0.502, 0.624, 0.8574], ["N", 0.86, 0.4379, 0.4612], ["O", 0.9904, 0.6702, 0.6844], ["O", 0.0775, 0.1758, 0.4526], ["O", 0.8155, 0.5457, 0.2668], ["O", 0.7202, 0.7608, 0.5864], ["O", 0.3407, 0.468, 0.5116], ["Zr", 0.638, 0.5683, 0.5702], ["Zr", 0.2105, 0.031, 0.5431], ["N", 0.0299, 0.3884, 0.7349], ["N", 0.9113, 0.0142, 0.5589], ["Zr", 0.2357, 0.8784, 0.3126], ["O", 0.9393, 0.8226, 0.7713], ["Zr", 0.8439, 0.8966, 0.7374], ["O", 0.0049, 0.1876, 0.8157], ["Zr", 0.1781, 0.2128, 0.8182], ["Zr", 0.1816, 0.1597, 0.6852], ["Zr", 0.4815, 0.4477, 0.4672], ["O", 0.4557, 0.003, 0.7257], ["Zr", 0.8462, 0.3013, 0.4015], ["O", 0.2189, 0.9718, 0.3919], ["O", 0.4606, 0.2931, 0.342], ["O", 0.0276, 0.602, 0.5333], ["N", 0.3146, 0.3418, 0.4208], ["N", 0.1989, 0.6198, 0.6803], ["N", 0.3687, 0.2938, 0.6558], ["O", 0.0162, 0.3603, 0.4394], ["Zr", 0.9089, 0.8778, 0.609], ["Zr", 0.7405, 0.4943, 0.4257], ["Zr", 0.6197, 0.9668, 0.712], ["Zr", 0.4023, 0.6609, 0.5024], ["Zr", 0.2953, 0.8815, 0.4434], ["O", 0.2229, 0.5644, 0.4615], ["O", 0.4494, 0.6316, 0.4239], ["O", 0.5523, 0.3168, 0.4476], ["N", 0.3095, 0.8549, 0.6345], ["Zr", 0.0043, 0.492, 0.6782], ["O", 0.6632, 0.4633, 0.7477], ["O", 0.4136, 0.0917, 0.5707], ["Zr", 0.1738, 0.3679, 0.4688], ["Zr", 0.478, 0.085, 0.2471], ["Zr", 0.6549, 0.7476, 0.4353], ["N", 0.7209, 0.5324, 0.505], ["O", 0.4464, 0.5555, 0.7241], ["Zr", 0.9643, 0.1202, 0.3517], ["Zr", 0.7008, 0.947, 0.5708], ["N", 0.6036, 0.8557, 0.3856], ["Zr", 0.4171, 0.7182, 0.3589], ["O", 0.8105, 0.7533, 0.6768], ["O", 0.0401, 0.1969, 0.6668], ["O", 0.4765, 0.7729, 0.68], ["O", 0.5889, 0.0399, 0.5241], ["O", 0.0461, 0.8163, 0.3263], ["O", 0.6127, 0.5571, 0.4073], ["Zr", 0.9751, 0.6208, 0.3197], ["O", 0.9353, 0.2724, 0.3292], ["O", 0.7918, 0.0275, 0.7561], ["O", 0.1945, 0.1508, 0.5924], ["Zr", 0.4913, 0.6906, 0.7866], ["O", 0.6093, 0.5335, 0.6587], ["Zr", 0.4225, 0.0713, 0.6569], ["Zr", 0.6281, 0.0017, 0.4428], ["Zr", 0.4612, 0.3922, 0.7195], ["O", 0.5802, 0.2412, 0.6699], ["Zr", 0.7846, 0.5727, 0.6876], ["O", 0.1459, 0.6948, 0.29], ["O", 0.3167, 0.1489, 0.484], ["O", 0.2976, 0.9486, 0.2402], ["O", 0.7346, 0.1704, 0.709], ["Zr", 0.321, 0.7935, 0.7303], ["O", 0.7954, 0.1326, 0.5913], ["O", 0.6495, 0.0934, 0.361], ["O", 0.5054, 0.4897, 0.2882], ["O", 0.6829, 0.2954, 0.5604], ["O", 0.3013, 0.6284, 0.7736], ["Zr", 0.9111, 0.0008, 0.4747], ["O", 0.2439, 0.4455, 0.6435], ["O", 0.7995, 0.5647, 0.605], ["O", 0.5007, 0.8604, 0.7763], ["O", 0.1056, 0.7405, 0.4317], ["O", 0.3243, 0.8141, 0.3686], ["Zr", 0.303, 0.0509, 0.7832], ["O", 0.01, 0.9982, 0.3848], ["O", 0.9947, 0.5076, 0.3699], ["Zr", 0.6516, 0.9591, 0.3102], ["O", 0.5691, 0.6367, 0.5035], ["N", 0.259, 0.3124, 0.7474], ["O", 0.0794, 0.9691, 0.4788], ["Zr", 0.6242, 0.4076, 0.2958], ["O", 0.427, 0.8326, 0.4709], ["O", 0.571, 0.2755, 0.2444], ["O", 0.8339, 0.0089, 0.3023], ["N", 0.6615, 0.768, 0.7472], ["O", 0.6866, 0.201, 0.4483], ["O", 0.276, 0.6772, 0.5579], ["Zr", 0.054, 0.5559, 0.451], ["N", 0.7126, 0.3612, 0.3569], ["Zr", 0.32, 0.3661, 0.5909], ["Zr", 0.5416, 0.1913, 0.5084], ["O", 0.8093, 0.4145, 0.6924], ["Zr", 0.2226, 0.4641, 0.7275], ["Zr", 0.341, 0.6467, 0.6274], ["O", 0.0591, 0.8595, 0.5876], ["O", 0.4583, 0.0553, 0.4416], ["Zr", 0.2004, 0.1274, 0.4208], ["Zr", 0.0062, 0.8315, 0.4066], ["O", 0.2727, 0.1234, 0.8477], ["O", 0.2518, 0.0283, 0.687], ["Zr", 0.5464, 0.1901, 0.3804], ["O", 0.4265, 0.0591, 0.3247], ["N", 0.9323, 0.3711, 0.6117], ["Zr", 0.1456, 0.7499, 0.5846], ["Zr", 0.8368, 0.4742, 0.5416], ["O", 0.7247, 0.9142, 0.6565], ["Zr", 0.0731, 0.8497, 0.7206], ["N", 0.2109, 0.8533, 0.7674], ["O", 0.4828, 0.3904, 0.5474], ["Zr", 0.3387, 0.3653, 0.3409], ["O", 0.5695, 0.0245, 0.6311], ["Zr", 0.6641, 0.2936, 0.7479], ["O", 0.0016, 0.965, 0.6779], ["Zr", 0.9866, 0.229, 0.5984], ["O", 0.4615, 0.5766, 0.6043], ["O", 0.1322, 0.3139, 0.547], ["N", 0.2591, 0.3721, 0.8696], ["Zr", 0.6093, 0.7062, 0.6693], ["O", 0.7743, 0.2769, 0.8031], ["Zr", 0.7364, 0.2398, 0.6312], ["O", 0.849, 0.1046, 0.416], ["O", 0.3013, 0.5193, 0.3306], ["Zr", 0.8899, 0.2238, 0.7707], ["O", 0.8753, 0.6475, 0.3838], ["O", 0.169, 0.2132, 0.3367], ["O", 0.5101, 0.7998, 0.5691], ["O", 0.6019, 0.034, 0.2481], ["H", 0.2229, 0.5046, 0.3149], ["H", 0.5133, 0.5623, 0.2694], ["H", 0.9088, 0.2816, 0.2938], ["H", 0.8266, 0.5692, 0.2291], ["H", 0.4284, 0.5433, 0.8661], ["H", 0.3225, 0.3861, 0.8989], ["H", 0.2174, 0.4229, 0.8792], ["H", 0.4711, 0.2692, 0.8073]]}, "definitions": "The barrier for holes is the channel's valence edge less the insulator's, and that for electrons is the insulator's conduction edge less the channel's. By our own rule, the glass's valence edge passes over one filled level for every 20 anions, which in oxides usually puts it 0.2 to 0.7 eV under the highest, and with nitrogen can put it further. Its conduction edge passes over up to as many empty levels that are spread over fewer than ten atoms.", "run_times": ["r²SCAN and HSE06 on the channel in our DFT code, 2 runs (3 to 12 atoms): 17 to 235 s each on 16 vCPUs (AMD EPYC, Intel Xeon).", "melt, quench and vibrations of the glass with PET-MAD, 6 runs (101 atoms): 2,112 to 2,162 s each on 4 vCPUs (AMD EPYC).", "r²SCAN relaxation of the glass in our DFT code, 6 runs (101 atoms): 88 to 740 s each on 16 vCPUs (AMD EPYC).", "levels of the glass in our DFT code, once with HSE06 and twice with dielectric-dependent PBE0, 6 runs (101 atoms): 194 to 850 s each on 16 vCPUs (AMD EPYC, Intel Xeon).", "melt and quench of the film with PET-MAD, 16 runs (150 atoms): 984 to 2,582 s each on 4 vCPUs (AMD EPYC, Intel Xeon).", "relaxation of the sheet on the film with PET-MAD and D3, 16 runs (186 atoms): 273 to 672 s each on 4 vCPUs (AMD EPYC, Intel Xeon).", "r²SCAN+rVV10 relaxation of the stack in our DFT code, 16 runs (186 atoms): 106 to 257 s each on 16 vCPUs (AMD EPYC, Intel Xeon)."]}